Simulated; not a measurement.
{"formula": "MgCdTe2", "space_group": "P3m1", "property": "point defect", "of": {"defect": "Te on Cd's site"}, "method": {"name": "r²SCAN+rVV10 supercell at one k-point, searched from several starting structures in PBEsol, corrected for its size, and set against HSE06's band edges", "program": "VASP 6.6.1, with our DFT code for the band edges and the permittivity, and pydefect 0.10.1 for the correction", "known_error": "This sort of defect wasn't checked systematically, but donors' levels deeper than 0.1 eV were 0.4 eV from measured ones on average, and anion vacancies' 0.6 eV; formation energies were 0.5 eV off for Schottky and Frenkel pairs, nearly all in halides, and a like calculation of neutral oxygen vacancies was 0.8 eV off."}, "notes": ["Charges from +4 to −2 were calculated, in a supercell of 48 atoms whose images lie 11.8 Å apart. There, at one mean-value k-point, away from Γ, VASP relaxed 29 defect structures with PBEsol, and then, with r²SCAN+rVV10, the best at each charge that the defect held. A relaxation stops, often at its first step in the second functional, once it is predicted to gain under 4 meV more in the first or 8 meV in the second, and that gain is counted. One that runs out of steps may have up to 50 meV left. The size correction (after Kumagai and Oba) uses a static permittivity of 8.5 to 8.7 by axis.", "The remaining notes are on the crystal's structure and ground state.", "The gap in r²SCAN+rVV10 is typically 20 to 30% too narrow, by our tests.", "With spin–orbit coupling a gap in r²SCAN+rVV10 is usually too narrow, so it needn't be nearer the real one than the gap without."], "caution": "Some of these results are doubtful; see the notes after them.", "values": {"host_band_gap_eV": 2.22, "stable_charges": [2, 1, 0, -1, -2], "transition_levels": [{"charges": "+2/+1", "above_valence_band_eV": 0.25, "below_conduction_band_eV": 1.97}, {"charges": "+1/0", "above_valence_band_eV": 0.64, "below_conduction_band_eV": 1.58}, {"charges": "0/-1", "above_valence_band_eV": 1.58, "below_conduction_band_eV": 0.64}, {"charges": "-1/-2", "above_valence_band_eV": 1.58, "below_conduction_band_eV": 0.64}], "formation_energy_with_fermi_level_at_valence_band_top_eV": {"+2": 0.8, "+1": 1.05, "0": 1.69, "-1": 3.27, "-2": 4.85}, "formation_energy_with_fermi_level_in_mid_gap_eV": 1.69, "growth_for_these_energies": {"favours_the_defect": "most", "chemical_potentials_from_elements_at_0_K_eV": {"Te": -0.09, "Cd": -0.94}, "in_equilibrium_with": ["solid CdTe from the Materials Project", "solid MgTe from the Materials Project", "solid MgTe₂ from the Materials Project"]}, "opposite_growth": {"chemical_potentials_from_elements_at_0_K_eV": {"Te": -1.03, "Cd": 0.0}, "in_equilibrium_with": ["elemental Cd", "solid CdTe from the Materials Project"], "adds_to_formation_energy_eV": 1.89}, "unpaired_electrons": {"+2": 0, "+1": 1, "0": 0, "-1": 1, "-2": 0}, "capture_of_a_carrier": {"charge_before": -1, "captures": "hole", "zero_phonon_line_eV": 1.58, "relaxation_energy_eV": 0.91, "mean_phonon_energy_meV": 9, "huang_rhys_factor": 96.9, "classical_barrier_to_nonradiative_capture_eV": 0.12, "emission_peak_if_radiative_eV": 0.67, "emission_width_at_300_K_eV": 0.51}}, "structure": {"cell": {"a": 4.584, "c": 7.483}, "sites": [["Mg", "1a", 0, 0, 0], ["Cd", "1b", "1/3", "2/3", 0.4951], ["Te", "1a", 0, 0, 0.6266], ["Te", "1b", "1/3", "2/3", 0.1175]], "relaxed_in": "r²SCAN+rVV10", "starting_structure": "a calculated one from the Alexandria database"}, "ground_state": {"method": "r²SCAN+rVV10", "program": "our DFT code", "energy_above_hull_meV_per_atom": 4, "magnetic_order": "none"}, "notes_on_the_results": {"notes": ["Aligned by the mean electrostatic potential, HSE06's valence-band top lies 0.24 eV below r²SCAN+rVV10's, and its conduction-band bottom 0.14 eV above r²SCAN+rVV10's, whose gap is 1.84 eV with the supercell's settings. These values leave out spin–orbit coupling, which narrows the ground state's gap by 0.25 eV. Unless it is said below, a deep level stays put while those edges move, so its depth changes by that edge's shift.", "At a charge of +2, it has 4 Te at 2.92 to 3.02 Å, where Cd had 4 Te at 2.82 Å. At a charge of +1, with one unpaired electron and 85% of the atoms' spin on two Te, it has 4 Te at 2.91 to 3.37 Å, where Cd had 4 Te at 2.82 Å, and lies 0.6 Å off the site. At a charge of 0, it has 3 Te at 2.93 Å, where Cd had 4 Te at 2.82 Å (of which 1 Te is now 3.69 Å away), and lies 1.0 Å off the site. At a charge of −1, with one unpaired electron and 79% of the atoms' spin on two Te, it has 3 Te at 2.93 to 3.37 Å and 1 Mg at 3.18 Å, where Cd had 4 Te at 2.82 Å (of which 1 Te is now 3.79 Å away), and lies 1.4 Å off the site, and one Te atom has moved 0.7 Å away from the defect's site. At a charge of −2, it has 1 Mg at 2.88 Å, 2 Te at 2.88 to 3.17 Å and 1 Cd at 2.91 Å, where Cd had 4 Te at 2.82 Å (of which 2 Te are now 3.93 to 4.05 Å away), and lies 2.0 Å off the site, and one Te atom has moved 1.5 Å away from the defect's site.", "These energies put the crystal 4 meV per atom above its competing phases of other formulas, which is within the functional's error, so it is taken as level with them, which narrows the chemical potentials' range or fixes them.", "At a charge of −1 the defect can capture a hole from the valence-band top, which frees 1.58 eV. The atoms then move, by 14.4 amu^½ Å in mass-weighted distance, and give 0.91 eV to phonons, so the emission peaks at 0.67 eV. Of that relaxation, 0.07 eV is the correction for the cell's size, mostly for the ions' polarisation beyond it. The motion and its forces are only those within the cell. By the forces that set off that motion, the phonons' mean energy is 9 meV, and so the Huang–Rhys factor is 97. That makes the band 0.22 eV wide at half its height in the cold, and 0.51 eV at 300 K. The two states' parabolas cross 0.12 eV up, which is the classical barrier to capture without light. Any error in HSE06's gap passes into these energies. Stiff modes rule the phonons' mean energy, so the Huang–Rhys factor is a lower bound. In our tests in GaN, this method's emission peaks were 0.15 to 0.9 eV too low.", "That near the valence-band top, and at so high a charge, (+2/+1) may not lie in the gap at all, given the error of the correction for the cell's size.", "The charge −1 is stable by only 0.01 eV, which is within this method's error, so it may not be stable at all. At a charge of −2 it has moved so far that it is really an interstitial beside a vacancy. Only the nearest neighbours are listed, so longer bonds may be left out.", "Another form of this crystal is 1 meV per atom lower, so this one may be unstable to a distortion that this supercell can't hold."]}, "run_times": {"this_property": ["Our DFT code, r²SCAN single point, 2 runs (4 atoms): 5 s (75 k-points) and 7 s (320 k-points) on 4 vCPUs (AMD EPYC).", "Our DFT code, r²SCAN single point with band energies, 3 runs (4 atoms): from 5 s (75 k-points, bands at 7 k-points) to 9 s (75 k-points, bands at 68 k-points) on 4 vCPUs (AMD EPYC), summing to 22 s.", "Our DFT code, HSE06 single point with band energies (4 atoms, 75 k-points, bands at 1 k-point): 17 s on 16 vCPUs (AMD EPYC).", "Our DFT code, r²SCAN DFPT Γ-point phonons, permittivity and Born charges with their ground state (4 atoms, 144 k-points, further k-points of its own for the field's response): 69 s on 4 vCPUs (AMD EPYC).", "pydefect, finite-size charge corrections, 28 runs: 2 to 3 s each on 4 vCPUs, summing to 65 s.", "Its runs, timed or not, include those on the perfect crystal, and any on an element, but not those behind its hull of competing phases."]}}